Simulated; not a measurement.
{"material": "amorphous SiO₂/largely crystalline HfO₂ with an oxide layer of 75% P and 25% Nd", "family": "dipole layers between amorphous silica and largely crystalline hafnia", "design": {"dopant": "P", "codopant": "Nd", "share": 25}, "added_cations_1e14_per_cm2": {"Nd": 1.81, "P": 5.44}, "method": "Learned potentials made this structure. NEP89 quenched the two films, and PET-MAD relaxed them, and then, with every mass set to 25 u, melted the middle of the stack at 5000 K, held it at 3200 K for 4.5 ps, cooled it to 1400 K in 9 ps and then to 100 K, and relaxed it. r²SCAN in our DFT code at 500 eV (PAW, Γ point, dipole correction) then relaxed it for up to 12 steps, towards 0.12 eV/Å. Atoms tagged 0 stayed where the potentials put them, and those tagged 2 moved as one body. The undoped stacks' and crystalline oxides' values were calculated beforehand in our DFT code, with the same PAW files. A threshold shift is the vacuum step of a blank, which is the same stack with a layer of HfO₂, less this stack's. The learned potential is poor for open 4f shells, so it melted La in place of Nd, and only the DFT relaxation tells the two apart. There Nd is trivalent, with its 4f electrons held in the core, so their levels are left out of the gap. In trials with P alone, no chain of bonds joined the silica to the hafnia in 3 of 16 cells. The shift of such a cell is that of two separate faces with the oxide between them, and not of a bonded gate stack.", "check_against_measurements": "This method missed its check: for six elements, differences between mean shifts were 0.32 V off, where 0.25 was allowed and predicting no change gives 0.44. That supports a large change's direction, and not its size. The other quantities are unchecked. No measured shift was compared for Nd. No measured shift was compared for P.", "limits": "There is no silicon channel, gate metal or fixed charge, and the layer was put at the interface by hand. The potentials have no explicit long-range electrostatics. PET-MAD's energies favour large dipoles more than r²SCAN's do, so it probably exaggerates differences between layers. The slab's free faces can set its gap. The melt's height is fixed by an assumed volume for each oxide, which the added thickness mostly repeats.", "note": "This is one small glass. Its step scatters from glass to glass by 0.6 to 1.2 V, depending on the layer, so only the mean of many is a prediction. A state's shares are as our DFT code divides it among the atoms, and another division would give other shares.", "caution": "Some of these results are doubtful; see the notes after them.", "zero_of_the_shifts": "The blank only adds HfO₂ to HfO₂, which should shift nothing, yet its vacuum step lies 0.26 ± 0.05 V from that of the stack with no layer, for an unknown cause. So the zero of these shifts is unsure by about that much, and those from the blank were mostly more negative than the measured ones.", "threshold_shift_of_all_cells_V": {"mean": -0.706, "standard_error": 0.099, "cells": 126, "mean_from_the_stack_with_no_layer": -0.432}, "r2SCAN": {"vacuum_step_hafnia_less_silica_eV": -0.726, "slab_gap_eV": 4.248, "highest_filled_state_shares": {"Si": 0.0, "O": 0.95, "Hf": 0.05, "P": 0.0, "Nd": 0.0}, "lowest_empty_state_shares": {"Si": 0.0, "O": 0.37, "Hf": 0.62, "P": 0.01, "Nd": 0.0}, "threshold_shift_V": -0.235, "largest_force_left_eV_per_angstrom": 0.078, "dopants": {"Nd": {"effective_coordination_number": 4.46, "oxygen_bond_angstrom": 2.307, "share_of_its_oxygens_on_Si": 0.33, "share_of_its_oxygens_on_Hf": 0.0}, "P": {"effective_coordination_number": 3.95, "oxygen_bond_angstrom": 1.54, "share_of_its_oxygens_on_Si": 0.08, "share_of_its_oxygens_on_Hf": 0.67}}, "Si_O_Si_bridges": 46, "oxygens_on_one_Si": 4, "O_O_bonds": 0}, "structure_from_the_learned_potentials": {"cell_angstrom": [10.5, 10.5, 30.0], "elements": "Si O Si O O Si Si O Si O O O O Si O Si O O O O Si O Si O O Si Si Si O O O O Si O O Si O O O Si O O O Si O Si O O O O O O O Si Si O O O O O O O Si Si Si O Si O O Si O O Hf Hf Hf Hf Hf O O O Hf Hf O Hf Hf O O O O O O Hf O O O O O O Hf Hf O Hf O O O O O O Hf O O O Hf O Hf O Hf Hf O O O O O Hf O Hf O O O O O Hf Hf O Hf Hf O O O O O O O O O O O O O O O P O Nd P P O O O O O Nd O O O P O P O P", "tags": "11110010100100000000010111100001010100101010001010110011000111111111001122212222211122112112121211111212111212122212112122121212122112212111212211111111111111111111111111", "positions_angstrom": [[7.121, 4.753, 9.026], [4.975, 1.96, 11.913], [0.995, 0.825, 11.515], [0.332, 10.003, 12.285], [0.617, 8.298, 5.683], [5.634, 7.336, 8.363], [4.822, 3.12, 10.736], [6.863, 6.361, 8.813], [10.047, 8.658, 11.611], [8.092, 10.269, 7.759], [0.619, 5.64, 5.818], [5.112, 8.104, 9.703], [3.835, 1.949, 5.192], [0.667, 4.243, 6.649], [4.625, 6.351, 7.537], [8.202, 0.136, 6.165], [4.425, 3.103, 7.434], [7.179, 9.641, 5.353], [0.771, 4.534, 8.247], [8.822, 2.155, 8.393], [4.677, 1.736, 8.272], [5.976, 3.871, 9.835], [8.435, 2.931, 7.026], [2.572, 8.754, 9.644], [7.078, 5.499, 12.069], [3.144, 5.638, 11.25], [3.955, 0.764, 12.371], [1.352, 7.004, 6.279], [7.817, 1.752, 6.042], [5.42, 7.312, 5.191], [9.778, 3.491, 6.326], [10.48, 8.793, 10.047], [3.579, 0.453, 5.835], [10.205, 1.499, 16.118], [2.006, 3.444, 6.216], [3.837, 8.509, 10.623], [9.753, 10.49, 5.684], [1.272, 7.04, 7.912], [3.73, 7.154, 11.586], [5.799, 8.831, 5.757], [4.112, 9.835, 11.545], [2.869, 7.014, 5.73], [2.366, 1.226, 12.279], [7.788, 0.97, 8.808], [6.238, 1.427, 8.596], [0.658, 9.84, 6.18], [8.447, 4.694, 9.94], [2.009, 0.063, 5.626], [0.269, 6.14, 10.234], [0.725, 9.852, 7.789], [8.109, 0.765, 10.404], [8.499, 8.425, 11.706], [3.978, 0.544, 7.414], [3.627, 3.347, 6.038], [0.38, 5.961, 11.844], [1.361, 0.505, 9.987], [5.976, 8.555, 7.35], [4.214, 4.76, 5.439], [7.401, 4.099, 7.549], [1.848, 5.369, 12.186], [0.311, 7.464, 12.444], [3.99, 2.163, 9.685], [8.274, 4.603, 11.565], [1.263, 5.854, 9.02], [8.687, 1.648, 11.661], [7.258, 6.988, 15.038], [1.181, 9.55, 9.296], [9.689, 4.99, 12.299], [4.566, 9.791, 5.275], [4.319, 6.324, 5.935], [10.3, 1.911, 11.554], [2.736, 5.656, 9.673], [6.861, 4.407, 23.277], [9.449, 2.653, 24.376], [4.198, 9.656, 24.368], [4.224, 7.144, 18.16], [9.451, 9.653, 24.373], [8.302, 0.907, 24.801], [5.452, 6.154, 22.793], [2.73, 6.156, 22.988], [1.615, 4.406, 23.28], [5.123, 5.893, 20.813], [6.467, 4.342, 21.106], [0.276, 2.632, 20.628], [9.448, 6.152, 24.375], [5.492, 4.409, 24.752], [8.825, 6.053, 19.57], [3.82, 4.197, 20.626], [0.242, 7.908, 24.742], [6.625, 7.867, 21.079], [5.262, 1.0, 17.421], [1.615, 7.907, 23.272], [4.504, 9.226, 18.404], [8.3, 4.406, 24.804], [4.171, 7.607, 20.247], [0.241, 4.402, 24.749], [6.794, 9.784, 19.227], [1.445, 0.89, 21.109], [6.506, 10.14, 16.939], [0.269, 9.713, 20.686], [6.613, 0.907, 21.175], [6.864, 7.901, 23.273], [5.971, 5.988, 19.072], [2.728, 2.658, 22.992], [4.23, 0.686, 20.225], [4.966, 9.405, 15.636], [6.549, 9.874, 13.108], [0.203, 2.648, 22.794], [5.404, 2.498, 20.593], [7.982, 6.152, 22.982], [8.835, 3.293, 17.376], [5.449, 2.664, 22.792], [6.865, 0.906, 23.274], [2.728, 9.657, 22.98], [8.141, 0.908, 19.698], [5.491, 0.908, 24.741], [3.592, 0.554, 18.246], [5.249, 9.436, 20.518], [8.302, 7.899, 24.801], [9.055, 3.444, 20.128], [7.977, 2.658, 22.987], [3.051, 7.91, 24.799], [9.468, 0.886, 21.115], [4.198, 2.658, 24.378], [1.401, 7.935, 21.198], [1.612, 0.906, 23.274], [8.5, 0.945, 13.119], [3.051, 0.905, 24.799], [0.988, 4.542, 21.178], [0.2, 9.657, 22.788], [5.492, 7.907, 24.745], [8.083, 7.977, 19.601], [7.804, 4.402, 18.882], [3.051, 4.41, 24.809], [4.2, 6.157, 24.378], [0.14, 6.398, 20.697], [5.451, 9.652, 22.785], [9.384, 7.977, 21.114], [3.233, 5.264, 18.5], [9.253, 9.602, 19.284], [0.207, 6.152, 22.795], [4.077, 2.785, 18.72], [0.242, 0.901, 24.748], [7.974, 9.654, 22.991], [7.587, 5.548, 17.081], [7.941, 3.04, 11.838], [4.106, 4.375, 11.48], [0.565, 7.282, 18.821], [1.644, 9.597, 18.819], [1.755, 3.269, 19.17], [4.174, 0.611, 13.994], [7.68, 10.397, 13.952], [8.732, 9.359, 14.378], [0.435, 10.053, 14.959], [1.23, 8.347, 17.947], [6.917, 6.766, 16.486], [6.786, 2.574, 19.202], [0.314, 8.765, 16.811], [2.668, 9.179, 14.425], [7.295, 8.061, 17.354], [2.503, 7.72, 17.335], [6.764, 7.542, 12.848], [5.352, 6.71, 16.591], [2.926, 0.318, 16.23], [10.145, 1.597, 18.678], [9.4, 1.873, 17.338], [8.175, 0.862, 17.528], [3.123, 3.91, 19.203], [7.142, 0.55, 15.227], [3.701, 10.063, 15.083]]}, "structure_after_r2SCAN": {"cell_angstrom": [10.5, 10.5, 30.0], "elements": "Si O Si O O Si Si O Si O O O O Si O Si O O O O Si O Si O O Si Si Si O O O O Si O O Si O O O Si O O O Si O Si O O O O O O O Si Si O O O O O O O Si Si Si O Si O O Si O O Hf Hf Hf Hf Hf O O O Hf Hf O Hf Hf O O O O O O Hf O O O O O O Hf Hf O Hf O O O O O O Hf O O O Hf O Hf O Hf Hf O O O O O Hf O Hf O O O O O Hf Hf O Hf Hf O O O O O O O O O O O O O O O P O Nd P P O O O O O Nd O O O P O P O P", "tags": "11110010100100000000010111100001010100101010001010110011000111111111001122212222211122112112121211111212111212122212112122121212122112212111212211111111111111111111111111", "positions_angstrom": [[7.097, 4.746, 9.028], [4.908, 1.972, 11.923], [0.922, 0.845, 11.518], [0.243, 10.012, 12.264], [0.617, 8.298, 5.683], [5.634, 7.336, 8.363], [4.779, 3.128, 10.736], [6.863, 6.361, 8.813], [10.013, 8.657, 11.556], [8.092, 10.269, 7.759], [0.619, 5.64, 5.818], [5.087, 8.1, 9.693], [3.835, 1.949, 5.192], [0.667, 4.243, 6.649], [4.625, 6.351, 7.537], [8.202, 0.136, 6.165], [4.425, 3.103, 7.434], [7.179, 9.641, 5.353], [0.771, 4.534, 8.247], [8.822, 2.155, 8.393], [4.677, 1.736, 8.272], [5.939, 3.868, 9.825], [8.435, 2.931, 7.026], [2.571, 8.785, 9.6], [6.993, 5.529, 11.984], [3.099, 5.656, 11.259], [3.88, 0.769, 12.352], [1.352, 7.004, 6.279], [7.817, 1.752, 6.042], [5.42, 7.312, 5.191], [9.778, 3.491, 6.326], [10.49, 8.77, 10.016], [3.579, 0.453, 5.835], [9.976, 1.312, 15.988], [2.006, 3.444, 6.216], [3.811, 8.519, 10.607], [9.753, 10.49, 5.684], [1.272, 7.04, 7.912], [3.669, 7.178, 11.575], [5.799, 8.831, 5.757], [4.034, 9.863, 11.503], [2.869, 7.014, 5.73], [2.298, 1.254, 12.253], [7.788, 0.97, 8.808], [6.238, 1.427, 8.596], [0.658, 9.84, 6.18], [8.421, 4.651, 9.942], [2.009, 0.063, 5.626], [0.226, 6.131, 10.228], [0.725, 9.852, 7.789], [8.086, 0.78, 10.408], [8.47, 8.415, 11.589], [3.978, 0.544, 7.414], [3.627, 3.347, 6.038], [0.326, 5.968, 11.84], [1.277, 0.527, 9.988], [5.976, 8.555, 7.35], [4.214, 4.76, 5.439], [7.401, 4.099, 7.549], [1.795, 5.38, 12.186], [0.257, 7.481, 12.429], [3.97, 2.156, 9.675], [8.206, 4.613, 11.565], [1.235, 5.86, 9.022], [8.615, 1.66, 11.687], [7.152, 6.842, 14.985], [1.173, 9.568, 9.292], [9.609, 5.036, 12.307], [4.566, 9.791, 5.275], [4.319, 6.324, 5.935], [10.23, 1.93, 11.611], [2.702, 5.672, 9.682], [6.658, 4.253, 23.157], [9.246, 2.5, 24.256], [3.996, 9.502, 24.248], [4.039, 6.997, 18.041], [9.248, 9.499, 24.253], [8.099, 0.753, 24.681], [5.249, 6.001, 22.673], [2.528, 6.002, 22.868], [1.412, 4.253, 23.16], [4.907, 5.745, 20.701], [6.27, 4.201, 20.973], [0.092, 2.47, 20.504], [9.245, 5.998, 24.255], [5.29, 4.256, 24.632], [8.615, 5.89, 19.478], [3.613, 4.034, 20.548], [0.039, 7.755, 24.622], [6.415, 7.709, 20.964], [5.048, 0.85, 17.332], [1.412, 7.753, 23.152], [4.313, 9.076, 18.275], [8.098, 4.253, 24.684], [3.961, 7.46, 20.131], [0.039, 4.248, 24.63], [6.586, 9.628, 19.124], [1.258, 0.722, 20.979], [6.27, 9.981, 16.869], [0.076, 9.548, 20.566], [6.417, 0.755, 21.06], [6.661, 7.748, 23.154], [5.74, 5.855, 18.953], [2.525, 2.505, 22.872], [4.039, 0.53, 20.11], [4.721, 9.272, 15.544], [6.408, 9.849, 12.954], [0.001, 2.495, 22.674], [5.21, 2.344, 20.477], [7.78, 5.999, 22.862], [8.628, 3.11, 17.261], [5.246, 2.511, 22.672], [6.662, 0.753, 23.154], [2.525, 9.503, 22.86], [7.944, 0.748, 19.597], [5.288, 0.754, 24.621], [3.373, 0.419, 18.161], [5.044, 9.277, 20.413], [8.099, 7.746, 24.681], [8.881, 3.287, 19.998], [7.774, 2.504, 22.867], [2.849, 7.756, 24.679], [9.282, 0.741, 20.998], [3.996, 2.504, 24.258], [1.205, 7.773, 21.074], [1.41, 0.752, 23.154], [8.366, 0.922, 13.125], [2.848, 0.751, 24.679], [0.805, 4.39, 21.044], [-0.002, 9.504, 22.668], [5.289, 7.753, 24.625], [7.889, 7.817, 19.5], [7.611, 4.227, 18.778], [2.848, 4.256, 24.689], [3.997, 6.003, 24.258], [-0.063, 6.238, 20.575], [5.248, 9.498, 22.665], [9.188, 7.82, 21.008], [3.026, 5.117, 18.428], [9.049, 9.454, 19.184], [0.004, 5.998, 22.675], [3.917, 2.658, 18.627], [0.039, 0.748, 24.628], [7.772, 9.5, 22.872], [7.388, 5.377, 16.998], [7.88, 3.055, 11.879], [4.059, 4.386, 11.467], [0.308, 7.182, 18.7], [1.462, 9.45, 18.682], [1.594, 3.064, 19.063], [4.047, 0.57, 13.973], [7.498, 10.346, 13.866], [8.524, 9.252, 14.25], [0.238, 9.93, 14.875], [1.03, 8.2, 17.817], [6.742, 6.606, 16.41], [6.593, 2.413, 19.092], [0.145, 8.637, 16.665], [2.444, 9.174, 14.277], [7.104, 7.895, 17.282], [2.292, 7.532, 17.24], [6.889, 7.545, 12.874], [5.179, 6.563, 16.466], [2.703, 0.222, 16.145], [9.964, 1.427, 18.544], [9.191, 1.692, 17.223], [7.97, 0.684, 17.43], [2.938, 3.757, 19.116], [6.927, 0.421, 15.15], [3.492, 9.996, 14.992]]}, "notes_on_the_results": {"known_limit": "Where our DFT code holds a lanthanide's 4f shell in the core, it uses pslibrary's PAW files with an added f projector. That projector was set by agreement with VASP, so a repeat in VASP isn't wholly independent. "}, "run_times": ["melt and quench of 2 cells with the learned potential PET-MAD, 64 runs (170 atoms): 2,519 to 5,143 s each on 4 vCPUs (AMD EPYC, Intel Xeon).", "r²SCAN relaxation in our DFT code, 127 runs (170 atoms): 147 to 1,183 s each on 16 vCPUs (AMD EPYC, Intel Xeon).", "HSE06 single point in our DFT code, 4 runs (170 atoms): 701 to 963 s each on 16 vCPUs (Intel Xeon).", "r²SCAN relaxation in our DFT code (170 atoms): 905 s on 16 vCPUs (Intel Xeon)."]}